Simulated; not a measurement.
{"material": "MoIr on Cd₂SeTe(110)", "family": "metallic compounds on III–V and II–VI semiconductors", "design": {"semiconductor": "Cd2SeTe", "face": "(110)", "contact": "MoIr"}, "name": "MoIr on Cd₂SeTe(110)", "semiconductor": "Cd2SeTe", "semiconductor_face": "(110)", "contact": "MoIr", "contact_structure": "relaxed from COD 1523679", "contact_space_group": "Pmma", "spin": "none, so any magnetic order is left out", "terminating_element": null, "segregated_element": null, "method": "Periodic cells of alternating semiconductor and contact, each with two interfaces and its own orientation of the contact, which takes the strain. The learned potential PET-MAD chose each cell's endings and arrangement. Our DFT code then relaxed all but the semiconductor's middle in r²SCAN (PAW, 480 eV). A barrier joins r²SCAN's Fermi level to the bulk's HSE06 band edges through the electrostatic potential in that middle, with spin–orbit coupling in the valence edge. It and the interface energy are means of the cell's two interfaces. The interface energy is against the bulk semiconductor and the strained contact, whose strain energy is the learned potential's, at the chemical potentials given, which are in the middle of any range that is left free, and against the pure element for any added atoms. That with no reservoir has each cell at the potentials that favour it least, of those that the two crystals allow with the difference between the two mixed elements held as given. A relaxation has settled once its forces are under 0.12 eV/Å and the next step promises under 0.03 eV, or once they are under 0.35 eV/Å and two steps have gained under 0.03 eV.", "check_against_measurements": {"summary": "This method failed its comparison with measurements on such contacts. Against 47 published barriers of cleanly laid contacts on III–V crystals, nearly all pure metals and two on an antimony-covered face, it was 0.30 eV off (root mean square), and 0.19 eV too low on average. The difference between two contacts on one crystal was 0.22 eV off, which is worse than the 0.17 eV of predicting none, though the difference between two semiconductors under one metal did beat that. These compounds, the ordered alloys and interface energies are unchecked. So these values are this method's, and aren't known to be a real contact's.", "properties": {}}, "notes": ["every interface is clean and at 0 K; the search lets the outer 3 to 4 Å of each crystal mix, which for a reactive metal can take up most or all of the contact, as that may be only 11 Å thick", "the search is short and can miss the lowest arrangement, and the barriers have no image lowering or band bending", "the k-mesh is shifted to leave out the zone's centre, so states at a band's very edge aren't sampled; a negative barrier means that the Fermi level lies in the band, and its size is rough", "VASP supplied the band edges' small steps from the k-mesh to the true extrema, and the spin–orbit shift", "the two mixed elements' chemical potentials differ as the energies of formation of CdSe and CdTe do, or as nearly as the contact allows", "Cd₂SeTe is an ordered crystal, which stands for the alloy with equal parts", "a parent compound's calculated gap is 0.2 to 0.4 eV too narrow, so this crystal's is probably narrower than the real alloy's", "the comparison with measurements above has no II–VI crystal; in a separate one, electron barriers on ZnS, ZnTe and CdTe were nearly 0.4 eV too low"], "caution": "Some of these results are doubtful; see the notes after them.", "electron_barrier_eV": -0.32, "hole_barrier_eV": 1.42, "hse06_band_gap_eV": 1.1, "interface_energy_J_per_m2": 1.5, "interface_energy_with_no_reservoir_J_per_m2": 1.86, "values_are": "means over the cells", "cells_without_a_result": 0, "barrier_standard_error_eV": 0.14, "barrier_standard_error_is": "from the difference between a cell's two interfaces", "chemical_potentials_against_the_elements_eV": {"Cd": -0.55, "Se": -0.95, "Te": -0.55, "Mo": -0.34, "Ir": -0.34}, "cells": [{"contact_face": "(101)", "contact_strains_percent": [-2.1, -3.4], "area_angstrom2": 85.4, "formula": "Cd38Ir50Mo40Se20Te22", "electron_barrier_eV": -0.15, "hole_barrier_eV": 1.25, "interface_energy_J_per_m2": 1.69, "rough_electron_barriers_at_the_semiconductors_upper_and_lower_faces_from_the_field_in_its_middle_eV": [-0.3, -0.01], "k_mesh": [4, 2, 1], "largest_force_eV_per_angstrom": 0.052, "relaxation_settled": true, "thickest_mixed_layer_angstrom": 0.0, "contact_atoms": 90, "contact_atoms_over_3.6_angstrom_from_the_semiconductors": 63, "structure_from_the_learned_potential": {"lattice_angstrom": [[0.0, 6.324, 0.0], [-13.502, 0.0, 0.0], [-6.621, 1.115, 44.696]], "species": ["Mo", "Mo", "Mo", "Mo", "Mo", "Mo", "Mo", "Mo", "Mo", "Mo", "Ir", "Ir", "Ir", "Ir", "Ir", "Ir", "Ir", "Ir", "Ir", "Ir", "Te", "Cd", "Te", "Cd", "Te", "Te", "Se", "Se", "Cd", "Se", "Cd", "Cd", "Te", "Cd", "Te", "Te", "Cd", "Cd", "Se", "Cd", "Se", "Cd", "Se", "Cd", "Cd", "Te", "Cd", "Te", "Cd", "Te", "Se", "Cd", "Se", "Cd", "Se", "Cd", "Cd", "Te", "Cd", "Te", "Cd", "Te", "Se", "Cd", "Se", "Cd", "Se", "Cd", "Cd", "Te", "Cd", "Te", "Cd", "Te", "Se", "Cd", "Se", "Cd", "Se", "Cd", "Te", "Cd", "Cd", "Cd", "Te", "Te", "Cd", "Cd", "Se", "Se", "Cd", "Se", "Te", "Te", "Se", "Te", "Cd", "Cd", "Cd", "Se", "Ir", "Ir", "Ir", "Ir", "Ir", "Ir", "Ir", "Ir", "Ir", "Ir", "Mo", "Mo", "Mo", "Mo", "Mo", "Mo", "Mo", "Mo", "Mo", "Mo", "Ir", "Ir", "Ir", "Ir", "Ir", "Ir", "Ir", "Ir", "Ir", "Ir", "Mo", "Mo", "Mo", "Mo", "Mo", "Mo", "Mo", "Mo", "Mo", "Mo", "Ir", "Ir", "Ir", "Ir", "Ir", "Ir", "Ir", "Ir", "Ir", "Ir", "Mo", "Mo", "Mo", "Mo", "Mo", "Mo", "Mo", "Mo", "Mo", "Mo", "Ir", "Ir", "Ir", "Ir", "Ir", "Ir", "Ir", "Ir", "Ir", "Ir"], "cartesian_positions_angstrom": [[-10.491, 1.56, -17.662], [-2.371, 1.573, -17.656], [-13.177, 1.572, -17.607], [-5.076, 1.552, -17.585], [-7.775, 1.551, -17.564], [-7.776, 5.269, -17.175], [-13.172, 5.265, -17.164], [-5.099, 5.259, -17.115], [-10.468, 5.282, -17.127], [-2.384, 5.291, -17.119], [-3.705, 3.307, -16.044], [-1.01, 3.315, -16.048], [-11.821, 3.304, -16.049], [-9.134, 3.288, -16.026], [-6.417, 3.259, -15.924], [-11.837, 0.55, -15.585], [-1.002, 0.548, -15.577], [-3.722, 0.595, -15.55], [-9.152, 0.627, -15.51], [-6.446, 0.529, -15.486], [-7.994, 4.979, -14.286], [-13.187, 4.917, -14.036], [-2.244, 2.24, -13.93], [-4.616, 4.957, -13.909], [-10.624, 2.229, -13.9], [-5.962, 2.138, -13.506], [-13.473, 4.667, -11.383], [-4.572, 4.828, -11.242], [-2.338, 3.404, -11.178], [-9.071, 4.982, -11.119], [-11.124, 3.392, -11.074], [-6.952, 3.447, -11.049], [-2.212, 1.584, -9.078], [-13.482, 6.183, -9.11], [-11.266, 1.561, -9.004], [-6.78, 1.594, -8.973], [-4.502, 6.303, -8.974], [-9.009, 6.202, -8.803], [-9.02, 4.672, -6.659], [-11.318, 3.256, -6.741], [-4.477, 4.756, -6.777], [-6.717, 3.279, -6.724], [-0.024, 4.773, -6.806], [-2.238, 3.248, -6.761], [-9.002, 6.213, -4.5], [-11.252, 1.58, -4.5], [-4.501, 6.213, -4.5], [-6.751, 1.58, -4.5], [0.0, 6.213, -4.5], [-2.25, 1.58, -4.5], [-9.002, 4.744, -2.25], [-11.252, 3.273, -2.25], [-4.501, 4.744, -2.25], [-6.751, 3.273, -2.25], [0.0, 4.744, -2.25], [-2.25, 3.273, -2.25], [-9.002, 6.213, 0.0], [-11.252, 1.58, 0.0], [-4.501, 6.213, 0.0], [-6.751, 1.58, 0.0], [0.0, 6.213, 0.0], [-2.25, 1.58, 0.0], [-9.002, 4.744, 2.25], [-11.252, 3.273, 2.25], [-4.501, 4.744, 2.25], [-6.751, 3.273, 2.25], [0.0, 4.744, 2.25], [-2.25, 3.273, 2.25], [-9.002, 6.213, 4.5], [-11.252, 1.58, 4.5], [-4.501, 6.213, 4.5], [-6.751, 1.58, 4.5], [0.0, 6.213, 4.5], [-2.25, 1.58, 4.5], [-8.98, 4.76, 6.784], [-11.207, 3.265, 6.736], [-4.522, 4.744, 6.757], [-6.758, 3.237, 6.764], [0.029, 4.723, 6.743], [-2.256, 3.321, 6.68], [-2.219, 1.531, 8.866], [-13.441, 6.232, 8.934], [-4.516, 6.249, 8.966], [-8.978, 6.225, 9.026], [-11.219, 1.594, 9.028], [-6.749, 1.614, 9.093], [-2.174, 3.412, 10.855], [-11.27, 3.302, 11.211], [-4.393, 4.792, 11.219], [-13.462, 4.824, 11.25], [-6.714, 3.362, 11.29], [-9.035, 4.751, 11.296], [-1.935, 1.76, 13.331], [-4.951, 1.732, 13.332], [-7.959, 1.775, 13.473], [-11.688, 1.689, 13.776], [-9.61, 5.44, 13.787], [-3.554, 5.295, 13.789], [-0.454, 5.36, 13.821], [-6.586, 5.161, 14.374], [-4.975, 3.403, 15.356], [-2.237, 3.444, 15.365], [-7.686, 3.285, 15.398], [-13.045, 3.379, 15.44], [-10.354, 3.395, 15.448], [-7.646, 0.67, 15.777], [-2.228, 0.684, 15.845], [-4.933, 0.736, 15.85], [-10.352, 0.656, 15.95], [-13.034, 0.653, 15.951], [-11.696, 4.982, 17.006], [-3.604, 5.036, 16.992], [-8.971, 5.009, 17.012], [-0.911, 5.015, 17.014], [-6.303, 5.017, 17.028], [-3.599, 2.431, 17.426], [-0.9, 2.407, 17.472], [-6.309, 2.426, 17.467], [-9.011, 2.405, 17.503], [-11.705, 2.391, 17.549], [-10.343, 0.43, 18.695], [-13.058, 0.435, 18.699], [-2.258, 0.45, 18.666], [-4.948, 0.455, 18.657], [-7.643, 0.447, 18.664], [-10.346, 4.12, 19.198], [-13.057, 4.119, 19.196], [-2.256, 4.121, 19.188], [-4.946, 4.117, 19.187], [-7.648, 4.121, 19.202], [-11.699, 2.126, 20.361], [-0.9, 2.126, 20.355], [-3.595, 2.123, 20.353], [-6.296, 2.124, 20.35], [-8.996, 2.123, 20.367], [-11.7, 5.85, 20.862], [-0.903, 5.853, 20.854], [-3.599, 5.853, 20.846], [-6.295, 5.852, 20.847], [-8.994, 5.853, 20.857], [-10.35, 3.862, 22.028], [-13.052, 3.861, 22.028], [-2.248, 3.862, 22.023], [-4.948, 3.863, 22.019], [-7.648, 3.863, 22.027], [-10.353, 1.217, 22.546], [-13.053, 1.216, 22.541], [-2.248, 1.219, 22.536], [-4.948, 1.22, 22.532], [-7.65, 1.218, 22.538], [-11.702, 5.551, 23.715], [-0.895, 5.55, 23.711], [-3.591, 5.554, 23.703], [-6.295, 5.552, 23.696], [-9.002, 5.554, 23.708], [-11.699, 2.955, 24.209], [-0.896, 2.953, 24.213], [-3.595, 2.957, 24.199], [-6.297, 2.951, 24.205], [-9.0, 2.953, 24.212], [-10.356, 0.961, 25.388], [-13.048, 0.962, 25.372], [-2.245, 0.962, 25.372], [-4.946, 0.959, 25.364], [-7.648, 0.962, 25.368], [-10.359, 4.64, 25.878], [-13.055, 4.63, 25.901], [-2.247, 4.629, 25.887], [-4.946, 4.646, 25.858], [-7.65, 4.648, 25.86]]}, "structure_relaxed_in_r2scan": {"lattice_angstrom": [[0.0, 6.324, 0.0], [-13.502, 0.0, 0.0], [-6.644, 1.073, 44.661]], "species": ["Mo", "Mo", "Mo", "Mo", "Mo", "Mo", "Mo", "Mo", "Mo", "Mo", "Ir", "Ir", "Ir", "Ir", "Ir", "Ir", "Ir", "Ir", "Ir", "Ir", "Te", "Cd", "Te", "Cd", "Te", "Te", "Se", "Se", "Cd", "Se", "Cd", "Cd", "Te", "Cd", "Te", "Te", "Cd", "Cd", "Se", "Cd", "Se", "Cd", "Se", "Cd", "Cd", "Te", "Cd", "Te", "Cd", "Te", "Se", "Cd", "Se", "Cd", "Se", "Cd", "Cd", "Te", "Cd", "Te", "Cd", "Te", "Se", "Cd", "Se", "Cd", "Se", "Cd", "Cd", "Te", "Cd", "Te", "Cd", "Te", "Se", "Cd", "Se", "Cd", "Se", "Cd", "Te", "Cd", "Cd", "Cd", "Te", "Te", "Cd", "Cd", "Se", "Se", "Cd", "Se", "Te", "Te", "Se", "Te", "Cd", "Cd", "Cd", "Se", "Ir", "Ir", "Ir", "Ir", "Ir", "Ir", "Ir", "Ir", "Ir", "Ir", "Mo", "Mo", "Mo", "Mo", "Mo", "Mo", "Mo", "Mo", "Mo", "Mo", "Ir", "Ir", "Ir", "Ir", "Ir", "Ir", "Ir", "Ir", "Ir", "Ir", "Mo", "Mo", "Mo", "Mo", "Mo", "Mo", "Mo", "Mo", "Mo", "Mo", "Ir", "Ir", "Ir", "Ir", "Ir", "Ir", "Ir", "Ir", "Ir", "Ir", "Mo", "Mo", "Mo", "Mo", "Mo", "Mo", "Mo", "Mo", "Mo", "Mo", "Ir", "Ir", "Ir", "Ir", "Ir", "Ir", "Ir", "Ir", "Ir", "Ir"], "cartesian_positions_angstrom": [[-10.467, 1.604, -17.688], [-2.346, 1.61, -17.689], [-13.153, 1.607, -17.581], [-5.034, 1.599, -17.572], [-7.757, 1.585, -17.563], [-7.742, 5.263, -17.182], [-13.147, 5.25, -17.133], [-5.071, 5.251, -17.091], [-10.452, 5.307, -17.105], [-2.353, 5.293, -17.126], [-3.67, 3.335, -16.009], [-1.0, 3.333, -16.015], [-11.782, 3.334, -16.0], [-9.112, 3.308, -16.019], [-6.388, 3.265, -15.851], [-11.813, 0.548, -15.592], [-1.005, 0.533, -15.602], [-3.679, 0.576, -15.581], [-9.146, 0.621, -15.548], [-6.416, 0.518, -15.512], [-7.987, 4.963, -14.276], [-13.172, 4.893, -14.038], [-2.241, 2.241, -13.925], [-4.669, 4.92, -13.928], [-10.592, 2.181, -13.871], [-5.971, 2.031, -13.431], [-13.496, 4.695, -11.367], [-4.611, 4.771, -11.237], [-2.344, 3.398, -11.2], [-9.106, 4.985, -11.082], [-11.161, 3.402, -11.103], [-7.05, 3.385, -11.126], [-2.243, 1.574, -9.073], [-13.499, 6.189, -9.099], [-11.279, 1.566, -9.003], [-6.804, 1.595, -8.965], [-4.537, 6.28, -9.023], [-9.026, 6.196, -8.777], [-9.027, 4.659, -6.635], [-11.333, 3.265, -6.761], [-4.479, 4.772, -6.773], [-6.708, 3.292, -6.741], [-0.037, 4.774, -6.79], [-2.254, 3.254, -6.783], [-9.002, 6.213, -4.5], [-11.252, 1.58, -4.5], [-4.501, 6.213, -4.5], [-6.751, 1.58, -4.5], [0.0, 6.213, -4.5], [-2.25, 1.58, -4.5], [-9.002, 4.744, -2.25], [-11.252, 3.273, -2.25], [-4.501, 4.744, -2.25], [-6.751, 3.273, -2.25], [0.0, 4.744, -2.25], [-2.25, 3.273, -2.25], [-9.002, 6.213, 0.0], [-11.252, 1.58, 0.0], [-4.501, 6.213, 0.0], [-6.751, 1.58, 0.0], [0.0, 6.213, 0.0], [-2.25, 1.58, 0.0], [-9.002, 4.744, 2.25], [-11.252, 3.273, 2.25], [-4.501, 4.744, 2.25], [-6.751, 3.273, 2.25], [0.0, 4.744, 2.25], [-2.25, 3.273, 2.25], [-9.002, 6.213, 4.5], [-11.252, 1.58, 4.5], [-4.501, 6.213, 4.5], [-6.751, 1.58, 4.5], [0.0, 6.213, 4.5], [-2.25, 1.58, 4.5], [-8.989, 4.764, 6.768], [-11.223, 3.284, 6.742], [-4.526, 4.75, 6.745], [-6.763, 3.247, 6.774], [0.015, 4.734, 6.735], [-2.264, 3.319, 6.702], [-2.238, 1.549, 8.893], [-13.463, 6.23, 8.947], [-4.539, 6.262, 8.964], [-9.003, 6.246, 9.009], [-11.249, 1.608, 9.016], [-6.77, 1.639, 9.099], [-2.206, 3.464, 10.888], [-11.312, 3.286, 11.251], [-4.446, 4.824, 11.201], [-13.481, 4.848, 11.25], [-6.772, 3.404, 11.338], [-9.103, 4.774, 11.252], [-1.958, 1.808, 13.329], [-4.892, 1.748, 13.322], [-7.929, 1.856, 13.448], [-11.683, 1.744, 13.782], [-9.518, 5.485, 13.801], [-3.568, 5.308, 13.834], [-0.492, 5.386, 13.885], [-6.627, 5.142, 14.37], [-4.947, 3.406, 15.373], [-2.226, 3.434, 15.408], [-7.685, 3.271, 15.451], [-13.028, 3.383, 15.503], [-10.368, 3.394, 15.504], [-7.641, 0.653, 15.776], [-2.219, 0.665, 15.877], [-4.917, 0.708, 15.858], [-10.355, 0.634, 15.935], [-13.023, 0.633, 15.948], [-11.7, 4.983, 17.019], [-3.593, 5.035, 16.986], [-8.967, 5.025, 17.003], [-0.91, 5.021, 17.008], [-6.292, 5.02, 17.039], [-3.596, 2.408, 17.436], [-0.875, 2.376, 17.506], [-6.293, 2.415, 17.478], [-9.029, 2.368, 17.534], [-11.697, 2.374, 17.598], [-10.344, 0.418, 18.73], [-13.052, 0.424, 18.739], [-2.253, 0.442, 18.706], [-4.94, 0.436, 18.701], [-7.646, 0.428, 18.69], [-10.343, 4.107, 19.19], [-13.049, 4.111, 19.193], [-2.246, 4.109, 19.17], [-4.942, 4.1, 19.164], [-7.646, 4.106, 19.178], [-11.699, 2.134, 20.353], [-0.889, 2.13, 20.352], [-3.598, 2.122, 20.348], [-6.297, 2.122, 20.341], [-8.997, 2.121, 20.361], [-11.697, 5.826, 20.891], [-0.907, 5.835, 20.875], [-3.598, 5.844, 20.863], [-6.293, 5.835, 20.86], [-8.988, 5.841, 20.868], [-10.348, 3.852, 22.039], [-13.05, 3.846, 22.042], [-2.246, 3.854, 22.027], [-4.947, 3.848, 22.013], [-7.645, 3.851, 22.029], [-10.347, 1.208, 22.522], [-13.053, 1.207, 22.518], [-2.248, 1.214, 22.521], [-4.947, 1.21, 22.509], [-7.646, 1.211, 22.518], [-11.708, 5.547, 23.687], [-0.896, 5.55, 23.677], [-3.596, 5.547, 23.67], [-6.294, 5.546, 23.652], [-9.0, 5.554, 23.675], [-11.695, 2.934, 24.196], [-0.9, 2.934, 24.204], [-3.592, 2.928, 24.185], [-6.296, 2.928, 24.19], [-8.996, 2.923, 24.205], [-10.354, 0.949, 25.388], [-13.045, 0.952, 25.375], [-2.245, 0.951, 25.367], [-4.947, 0.95, 25.364], [-7.646, 0.95, 25.366], [-10.357, 4.626, 25.835], [-13.044, 4.621, 25.852], [-2.246, 4.625, 25.841], [-4.95, 4.629, 25.813], [-7.643, 4.634, 25.815]]}}, {"contact_face": "(100)", "contact_strains_percent": [6.7, 0.4], "area_angstrom2": 113.9, "formula": "Cd52Ir56Mo56Se27Te29", "electron_barrier_eV": -0.36, "hole_barrier_eV": 1.46, "interface_energy_J_per_m2": 1.39, "k_mesh": [4, 2, 1], "largest_force_eV_per_angstrom": 0.084, "relaxation_settled": true, "thickest_mixed_layer_angstrom": 0.0, "contact_atoms": 112, "contact_atoms_over_3.6_angstrom_from_the_semiconductors": 80, "structure_from_the_learned_potential": {"lattice_angstrom": [[4.501, 6.324, 0.0], [-13.502, 6.324, 0.0], [2.54, -3.584, 44.995]], "species": ["Ir", "Ir", "Ir", "Ir", "Ir", "Mo", "Ir", "Mo", "Mo", "Ir", "Mo", "Mo", "Ir", "Mo", "Mo", "Mo", "Mo", "Mo", "Mo", "Mo", "Ir", "Ir", "Ir", "Ir", "Mo", "Mo", "Ir", "Ir", "Mo", "Ir", "Mo", "Ir", "Se", "Se", "Te", "Te", "Te", "Te", "Cd", "Cd", "Cd", "Cd", "Cd", "Cd", "Se", "Se", "Se", "Cd", "Se", "Cd", "Te", "Te", "Te", "Te", "Cd", "Cd", "Cd", "Cd", "Se", "Cd", "Se", "Cd", "Se", "Cd", "Se", "Cd", "Cd", "Te", "Cd", "Te", "Cd", "Te", "Cd", "Te", "Se", "Cd", "Se", "Cd", "Se", "Cd", "Se", "Cd", "Cd", "Te", "Cd", "Te", "Cd", "Te", "Cd", "Te", "Se", "Cd", "Se", "Cd", "Se", "Cd", "Se", "Cd", "Cd", "Te", "Cd", "Te", "Cd", "Te", "Cd", "Te", "Se", "Cd", "Se", "Cd", "Se", "Cd", "Se", "Cd", "Cd", "Cd", "Cd", "Te", "Te", "Cd", "Te", "Te", "Se", "Se", "Cd", "Se", "Cd", "Cd", "Se", "Cd", "Cd", "Cd", "Cd", "Cd", "Te", "Te", "Te", "Te", "Te", "Se", "Ir", "Mo", "Ir", "Mo", "Mo", "Ir", "Ir", "Ir", "Ir", "Mo", "Ir", "Mo", "Mo", "Mo", "Ir", "Mo", "Ir", "Mo", "Ir", "Ir", "Mo", "Mo", "Mo", "Mo", "Ir", "Ir", "Mo", "Mo", "Mo", "Ir", "Ir", "Ir", "Mo", "Mo", "Mo", "Mo", "Mo", "Mo", "Mo", "Mo", "Ir", "Ir", "Ir", "Ir", "Ir", "Ir", "Ir", "Ir", "Ir", "Ir", "Ir", "Ir", "Ir", "Ir", "Ir", "Ir", "Mo", "Mo", "Mo", "Mo", "Mo", "Mo", "Mo", "Mo", "Mo", "Mo", "Mo", "Mo", "Mo", "Mo", "Mo", "Mo", "Ir", "Ir", "Ir", "Ir", "Ir", "Ir", "Ir", "Ir"], "cartesian_positions_angstrom": [[-8.975, 7.147, -18.158], [-11.801, 6.352, -18.155], [-2.242, 3.96, -18.134], [-5.036, 3.162, -18.107], [3.367, 5.563, -18.11], [-7.037, 5.155, -18.124], [0.608, 4.785, -18.104], [-10.937, 9.156, -18.124], [-0.286, 2.008, -18.114], [-3.388, 8.698, -18.064], [-1.36, 6.771, -18.083], [-8.119, 9.905, -18.091], [-6.143, 7.951, -18.063], [-4.183, 5.992, -18.074], [-5.324, 10.698, -18.061], [1.446, 7.577, -18.03], [-8.446, 11.541, -16.121], [-0.649, 3.639, -16.111], [-7.411, 6.77, -16.103], [-10.228, 5.991, -16.084], [-5.412, 4.895, -16.061], [-12.128, 8.024, -16.059], [-2.58, 5.654, -16.038], [-9.363, 8.763, -16.026], [-1.702, 8.398, -15.989], [2.214, 4.401, -15.999], [0.239, 6.418, -15.936], [-8.208, 4.15, -15.929], [-3.434, 2.851, -15.926], [-1.408, 0.893, -15.921], [-4.569, 7.55, -15.878], [-6.588, 9.573, -15.817], [-6.96, 11.288, -14.062], [-3.264, 8.925, -14.05], [-10.904, 8.84, -13.856], [-1.478, 2.495, -13.775], [-0.217, 7.905, -13.767], [-6.42, 7.799, -13.716], [-4.017, 5.361, -13.71], [0.434, 4.933, -13.645], [3.641, 5.684, -13.621], [-8.555, 5.696, -13.624], [-6.787, 9.806, -11.441], [-6.79, 3.247, -11.368], [-4.511, 4.697, -11.231], [-9.12, 11.188, -11.181], [-8.942, 4.822, -11.184], [-2.238, 3.336, -11.032], [0.048, 4.72, -11.046], [2.276, 3.26, -10.999], [-6.731, 8.042, -9.179], [-2.266, 7.914, -9.112], [-2.24, 1.579, -8.921], [-11.22, 7.799, -8.929], [-4.549, 6.277, -9.002], [-8.869, 6.258, -8.906], [-9.018, 12.53, -8.868], [-0.006, 6.294, -8.869], [-8.975, 4.724, -6.748], [-6.718, 9.548, -6.771], [-4.537, 4.774, -6.794], [-6.747, 3.231, -6.767], [-8.994, 11.008, -6.715], [2.239, 3.258, -6.725], [-0.009, 4.729, -6.734], [-2.291, 3.319, -6.685], [-9.002, 6.213, -4.5], [-6.751, 7.905, -4.5], [-4.501, 6.213, -4.5], [-2.25, 7.905, -4.5], [-9.002, 12.537, -4.5], [-11.252, 7.905, -4.5], [0.0, 6.213, -4.5], [-2.25, 1.58, -4.5], [-9.002, 4.744, -2.25], [-6.751, 9.598, -2.25], [-4.501, 4.744, -2.25], [-6.751, 3.273, -2.25], [-9.002, 11.068, -2.25], [2.25, 3.273, -2.25], [0.0, 4.744, -2.25], [-2.25, 3.273, -2.25], [-9.002, 6.213, 0.0], [-6.751, 7.905, 0.0], [-4.501, 6.213, 0.0], [-2.25, 7.905, 0.0], [-9.002, 12.537, 0.0], [-11.252, 7.905, 0.0], [0.0, 6.213, 0.0], [-2.25, 1.58, 0.0], [-9.002, 4.744, 2.25], [-6.751, 9.598, 2.25], [-4.501, 4.744, 2.25], [-6.751, 3.273, 2.25], [-9.002, 11.068, 2.25], [2.25, 3.273, 2.25], [0.0, 4.744, 2.25], [-2.25, 3.273, 2.25], [-9.002, 6.213, 4.5], [-6.751, 7.905, 4.5], [-4.501, 6.213, 4.5], [-2.25, 7.905, 4.5], [-9.002, 12.537, 4.5], [-11.252, 7.905, 4.5], [0.0, 6.213, 4.5], [-2.25, 1.58, 4.5], [-9.039, 4.752, 6.783], [-6.787, 9.617, 6.713], [-4.514, 4.65, 6.695], [-6.813, 3.259, 6.735], [-8.998, 11.126, 6.78], [2.312, 3.244, 6.754], [0.042, 4.696, 6.714], [-2.219, 3.228, 6.764], [0.06, 6.293, 8.81], [-13.434, 6.385, 8.927], [-4.585, 6.155, 8.853], [-2.3, 7.781, 8.93], [-6.79, 7.846, 8.932], [-9.016, 6.162, 9.054], [-11.166, 8.006, 9.133], [-2.23, 1.67, 9.133], [-8.75, 11.154, 11.099], [-0.07, 4.936, 11.108], [-6.689, 9.481, 11.134], [-4.748, 4.776, 11.163], [2.324, 3.569, 11.192], [-2.254, 9.327, 11.204], [-8.934, 4.545, 11.234], [-2.352, 3.556, 11.249], [-0.2, 6.151, 13.482], [-8.066, 11.607, 13.658], [-5.322, 5.281, 13.718], [-8.363, 4.894, 13.769], [-3.539, 2.497, 13.766], [-10.537, 7.389, 13.788], [-7.135, 8.439, 13.831], [-2.899, 7.412, 13.846], [2.519, 4.657, 13.937], [-0.412, 3.268, 14.101], [-10.751, 9.156, 15.901], [-8.732, 7.137, 15.972], [-7.865, 10.014, 15.974], [-2.01, 3.942, 16.009], [0.679, 4.706, 16.009], [-1.214, 6.829, 15.99], [-6.782, 5.186, 16.012], [-3.959, 6.056, 16.017], [1.639, 7.581, 16.049], [-4.839, 3.232, 16.108], [-0.066, 1.967, 16.079], [-5.85, 7.972, 16.15], [-3.151, 8.822, 16.156], [-11.556, 6.366, 16.16], [-5.113, 10.751, 16.133], [3.664, 5.608, 16.189], [-7.56, 8.289, 18.127], [-9.515, 10.269, 18.115], [-10.334, 7.54, 18.132], [-0.84, 5.129, 18.119], [1.194, 3.186, 18.106], [-1.665, 2.397, 18.118], [-8.391, 5.568, 18.133], [0.011, 7.913, 18.126], [-3.638, 4.352, 18.142], [1.982, 5.912, 18.156], [-5.605, 6.309, 18.163], [-2.762, 7.146, 18.175], [-6.742, 11.056, 18.184], [-6.432, 3.578, 18.207], [-4.753, 9.079, 18.24], [-13.168, 6.725, 18.229], [0.762, 4.763, 20.346], [-2.036, 3.986, 20.36], [3.577, 5.556, 20.357], [-5.989, 7.924, 20.369], [-4.83, 3.191, 20.378], [-8.785, 7.151, 20.372], [-3.144, 8.726, 20.391], [-11.566, 6.373, 20.372], [-2.875, 1.268, 20.344], [-1.176, 6.794, 20.351], [-0.06, 2.078, 20.352], [-9.621, 4.441, 20.373], [-3.992, 6.008, 20.352], [-7.947, 9.954, 20.358], [-6.812, 5.226, 20.374], [-10.752, 9.178, 20.348], [1.986, 5.906, 22.52], [-0.815, 5.116, 22.525], [0.305, 0.382, 22.517], [-4.759, 9.066, 22.529], [-3.623, 4.331, 22.524], [-7.566, 8.288, 22.525], [-6.431, 3.537, 22.536], [-10.383, 7.506, 22.526], [0.042, 7.916, 22.536], [-2.77, 7.123, 22.525], [-1.65, 2.391, 22.525], [-6.726, 11.086, 22.526], [-5.579, 6.345, 22.527], [-9.539, 10.295, 22.518], [-8.405, 5.558, 22.53], [1.164, 3.187, 22.533], [0.762, 4.774, 24.711], [-2.032, 3.986, 24.693], [3.582, 5.555, 24.672], [-5.989, 7.927, 24.684], [-4.816, 3.203, 24.694], [-8.79, 7.155, 24.669], [-3.154, 8.713, 24.673], [-11.59, 6.368, 24.681], [-2.859, 1.264, 24.702], [-1.193, 6.782, 24.705], [-0.057, 2.064, 24.703], [-9.629, 4.438, 24.685], [-3.99, 6.003, 24.698], [-7.951, 9.965, 24.694], [-6.806, 5.231, 24.682], [-10.742, 9.186, 24.708]]}, "structure_relaxed_in_r2scan": {"lattice_angstrom": [[4.501, 6.324, 0.0], [-13.502, 6.324, 0.0], [2.536, -3.6, 44.961]], "species": ["Ir", "Ir", "Ir", "Ir", "Ir", "Mo", "Ir", "Mo", "Mo", "Ir", "Mo", "Mo", "Ir", "Mo", "Mo", "Mo", "Mo", "Mo", "Mo", "Mo", "Ir", "Ir", "Ir", "Ir", "Mo", "Mo", "Ir", "Ir", "Mo", "Ir", "Mo", "Ir", "Se", "Se", "Te", "Te", "Te", "Te", "Cd", "Cd", "Cd", "Cd", "Cd", "Cd", "Se", "Se", "Se", "Cd", "Se", "Cd", "Te", "Te", "Te", "Te", "Cd", "Cd", "Cd", "Cd", "Se", "Cd", "Se", "Cd", "Se", "Cd", "Se", "Cd", "Cd", "Te", "Cd", "Te", "Cd", "Te", "Cd", "Te", "Se", "Cd", "Se", "Cd", "Se", "Cd", "Se", "Cd", "Cd", "Te", "Cd", "Te", "Cd", "Te", "Cd", "Te", "Se", "Cd", "Se", "Cd", "Se", "Cd", "Se", "Cd", "Cd", "Te", "Cd", "Te", "Cd", "Te", "Cd", "Te", "Se", "Cd", "Se", "Cd", "Se", "Cd", "Se", "Cd", "Cd", "Cd", "Cd", "Te", "Te", "Cd", "Te", "Te", "Se", "Se", "Cd", "Se", "Cd", "Cd", "Se", "Cd", "Cd", "Cd", "Cd", "Cd", "Te", "Te", "Te", "Te", "Te", "Se", "Ir", "Mo", "Ir", "Mo", "Mo", "Ir", "Ir", "Ir", "Ir", "Mo", "Ir", "Mo", "Mo", "Mo", "Ir", "Mo", "Ir", "Mo", "Ir", "Ir", "Mo", "Mo", "Mo", "Mo", "Ir", "Ir", "Mo", "Mo", "Mo", "Ir", "Ir", "Ir", "Mo", "Mo", "Mo", "Mo", "Mo", "Mo", "Mo", "Mo", "Ir", "Ir", "Ir", "Ir", "Ir", "Ir", "Ir", "Ir", "Ir", "Ir", "Ir", "Ir", "Ir", "Ir", "Ir", "Ir", "Mo", "Mo", "Mo", "Mo", "Mo", "Mo", "Mo", "Mo", "Mo", "Mo", "Mo", "Mo", "Mo", "Mo", "Mo", "Mo", "Ir", "Ir", "Ir", "Ir", "Ir", "Ir", "Ir", "Ir"], "cartesian_positions_angstrom": [[-8.974, 7.129, -18.155], [-11.799, 6.336, -18.16], [-2.251, 3.948, -18.118], [-5.059, 3.162, -18.075], [3.375, 5.543, -18.104], [-7.027, 5.176, -18.112], [0.592, 4.744, -18.107], [-10.93, 9.17, -18.121], [-0.292, 2.018, -18.106], [-3.377, 8.7, -18.052], [-1.379, 6.768, -18.083], [-8.119, 9.917, -18.091], [-6.135, 7.948, -18.055], [-4.192, 5.999, -18.105], [-5.319, 10.712, -18.056], [1.441, 7.591, -18.032], [-8.421, 11.56, -16.095], [-0.674, 3.627, -16.092], [-7.414, 6.777, -16.103], [-10.246, 5.984, -16.055], [-5.367, 4.926, -16.045], [-12.124, 8.034, -16.08], [-2.619, 5.637, -16.029], [-9.376, 8.739, -16.018], [-1.67, 8.385, -15.962], [2.221, 4.379, -16.008], [0.225, 6.374, -15.97], [-8.203, 4.19, -15.952], [-3.447, 2.83, -15.907], [-1.398, 0.876, -15.942], [-4.481, 7.551, -15.872], [-6.594, 9.568, -15.852], [-6.964, 11.257, -14.051], [-3.252, 9.002, -14.062], [-10.923, 8.804, -13.836], [-1.512, 2.493, -13.775], [-0.232, 7.835, -13.765], [-6.391, 7.772, -13.699], [-3.993, 5.457, -13.673], [0.485, 4.893, -13.647], [3.632, 5.683, -13.616], [-8.599, 5.747, -13.628], [-6.784, 9.82, -11.516], [-6.779, 3.221, -11.456], [-4.518, 4.702, -11.191], [-9.126, 11.165, -11.14], [-8.934, 4.815, -11.169], [-2.252, 3.342, -11.056], [0.037, 4.697, -11.011], [2.27, 3.242, -10.998], [-6.739, 8.051, -9.189], [-2.275, 7.926, -9.121], [-2.254, 1.568, -8.926], [-11.223, 7.78, -8.904], [-4.56, 6.279, -9.0], [-8.861, 6.239, -8.922], [-9.03, 12.512, -8.866], [-0.03, 6.278, -8.878], [-8.973, 4.726, -6.728], [-6.717, 9.552, -6.803], [-4.534, 4.777, -6.771], [-6.745, 3.236, -6.797], [-8.995, 11.006, -6.687], [2.236, 3.266, -6.748], [-0.012, 4.73, -6.712], [-2.292, 3.316, -6.72], [-9.002, 6.213, -4.5], [-6.751, 7.905, -4.5], [-4.501, 6.213, -4.5], [-2.25, 7.905, -4.5], [-9.002, 12.537, -4.5], [-11.252, 7.905, -4.5], [0.0, 6.213, -4.5], [-2.25, 1.58, -4.5], [-9.002, 4.744, -2.25], [-6.751, 9.598, -2.25], [-4.501, 4.744, -2.25], [-6.751, 3.273, -2.25], [-9.002, 11.068, -2.25], [2.25, 3.273, -2.25], [0.0, 4.744, -2.25], [-2.25, 3.273, -2.25], [-9.002, 6.213, 0.0], [-6.751, 7.905, 0.0], [-4.501, 6.213, 0.0], [-2.25, 7.905, 0.0], [-9.002, 12.537, 0.0], [-11.252, 7.905, 0.0], [0.0, 6.213, 0.0], [-2.25, 1.58, 0.0], [-9.002, 4.744, 2.25], [-6.751, 9.598, 2.25], [-4.501, 4.744, 2.25], [-6.751, 3.273, 2.25], [-9.002, 11.068, 2.25], [2.25, 3.273, 2.25], [0.0, 4.744, 2.25], [-2.25, 3.273, 2.25], [-9.002, 6.213, 4.5], [-6.751, 7.905, 4.5], [-4.501, 6.213, 4.5], [-2.25, 7.905, 4.5], [-9.002, 12.537, 4.5], [-11.252, 7.905, 4.5], [0.0, 6.213, 4.5], [-2.25, 1.58, 4.5], [-9.038, 4.759, 6.765], [-6.783, 9.62, 6.738], [-4.516, 4.647, 6.665], [-6.818, 3.263, 6.765], [-8.991, 11.129, 6.761], [2.318, 3.25, 6.78], [0.045, 4.695, 6.692], [-2.219, 3.235, 6.787], [0.053, 6.277, 8.818], [-13.427, 6.382, 8.933], [-4.579, 6.129, 8.851], [-2.304, 7.781, 8.932], [-6.776, 7.848, 8.929], [-9.003, 6.152, 9.069], [-11.152, 8.011, 9.14], [-2.232, 1.666, 9.126], [-8.773, 11.171, 11.088], [-0.066, 4.921, 11.093], [-6.699, 9.516, 11.142], [-4.771, 4.742, 11.112], [2.322, 3.591, 11.225], [-2.258, 9.259, 11.3], [-8.916, 4.536, 11.207], [-2.362, 3.572, 11.263], [-0.168, 6.174, 13.519], [-8.105, 11.649, 13.705], [-5.317, 5.274, 13.725], [-8.312, 5.036, 13.751], [-3.531, 2.528, 13.758], [-10.521, 7.408, 13.797], [-7.152, 8.549, 13.828], [-2.881, 7.372, 13.827], [2.532, 4.642, 13.969], [-0.386, 3.253, 14.126], [-10.712, 9.177, 15.95], [-8.74, 7.124, 15.984], [-7.874, 10.023, 16.036], [-1.995, 3.913, 16.019], [0.652, 4.695, 16.005], [-1.254, 6.791, 16.041], [-6.791, 5.122, 16.026], [-3.947, 6.033, 16.051], [1.574, 7.54, 16.046], [-4.815, 3.233, 16.124], [-0.015, 1.924, 16.093], [-5.91, 7.94, 16.148], [-3.159, 8.793, 16.151], [-11.515, 6.374, 16.158], [-5.117, 10.693, 16.104], [3.619, 5.6, 16.222], [-7.566, 8.258, 18.144], [-9.505, 10.278, 18.142], [-10.33, 7.516, 18.146], [-0.841, 5.086, 18.142], [1.17, 3.17, 18.13], [-1.661, 2.372, 18.118], [-8.399, 5.562, 18.115], [0.008, 7.908, 18.13], [-3.636, 4.3, 18.16], [1.972, 5.879, 18.175], [-5.608, 6.305, 18.15], [-2.776, 7.146, 18.182], [-6.72, 11.075, 18.194], [-6.442, 3.531, 18.22], [-4.771, 9.031, 18.216], [-13.154, 6.678, 18.237], [0.77, 4.768, 20.359], [-2.017, 3.982, 20.368], [3.591, 5.568, 20.378], [-5.973, 7.926, 20.38], [-4.83, 3.187, 20.382], [-8.784, 7.15, 20.374], [-3.148, 8.725, 20.395], [-11.551, 6.376, 20.383], [-2.876, 1.275, 20.327], [-1.18, 6.804, 20.326], [-0.059, 2.07, 20.34], [-9.616, 4.441, 20.351], [-3.995, 6.02, 20.33], [-7.943, 9.97, 20.339], [-6.819, 5.239, 20.348], [-10.758, 9.18, 20.334], [1.984, 5.9, 22.515], [-0.819, 5.111, 22.516], [0.298, 0.37, 22.516], [-4.764, 9.06, 22.524], [-3.624, 4.328, 22.507], [-7.578, 8.276, 22.509], [-6.439, 3.533, 22.523], [-10.383, 7.501, 22.517], [0.026, 7.911, 22.51], [-2.774, 7.116, 22.513], [-1.668, 2.375, 22.504], [-6.73, 11.068, 22.517], [-5.584, 6.33, 22.506], [-9.544, 10.279, 22.515], [-8.415, 5.549, 22.514], [1.162, 3.181, 22.509], [0.779, 4.787, 24.688], [-2.026, 4.003, 24.68], [3.587, 5.56, 24.662], [-5.984, 7.928, 24.659], [-4.795, 3.214, 24.671], [-8.778, 7.168, 24.655], [-3.139, 8.716, 24.648], [-11.586, 6.371, 24.655], [-2.865, 1.27, 24.681], [-1.195, 6.803, 24.693], [-0.063, 2.071, 24.701], [-9.633, 4.453, 24.682], [-4.0, 6.014, 24.683], [-7.953, 9.971, 24.689], [-6.81, 5.24, 24.677], [-10.755, 9.192, 24.707]]}}, {"contact_face": "(111)", "contact_strains_percent": [6.4, -4.3], "area_angstrom2": 56.9, "formula": "Cd19Ir28Mo28Se14Te10", "electron_barrier_eV": -0.46, "hole_barrier_eV": 1.55, "interface_energy_J_per_m2": 1.42, "rough_electron_barriers_at_the_semiconductors_upper_and_lower_faces_from_the_field_in_its_middle_eV": [-0.05, -0.86], "k_mesh": [4, 4, 1], "largest_force_eV_per_angstrom": 0.068, "relaxation_settled": true, "thickest_mixed_layer_angstrom": 0.0, "contact_atoms": 56, "contact_atoms_over_3.6_angstrom_from_the_semiconductors": 38, "structure_from_the_learned_potential": {"lattice_angstrom": [[0.0, 6.324, 0.0], [-9.002, 0.0, 0.0], [2.018, 1.377, 38.383]], "species": ["Ir", "Ir", "Mo", "Mo", "Mo", "Mo", "Ir", "Ir", "Ir", "Ir", "Mo", "Mo", "Mo", "Mo", "Ir", "Ir", "Se", "Se", "Se", "Se", "Cd", "Te", "Te", "Cd", "Cd", "Se", "Cd", "Se", "Cd", "Cd", "Te", "Cd", "Te", "Se", "Cd", "Se", "Cd", "Cd", "Te", "Cd", "Te", "Se", "Cd", "Se", "Cd", "Cd", "Te", "Cd", "Te", "Se", "Cd", "Se", "Cd", "Te", "Cd", "Cd", "Te", "Se", "Se", "Ir", "Mo", "Ir", "Mo", "Mo", "Mo", "Ir", "Ir", "Ir", "Ir", "Mo", "Mo", "Mo", "Mo", "Ir", "Ir", "Ir", "Ir", "Mo", "Mo", "Mo", "Mo", "Ir", "Ir", "Ir", "Ir", "Mo", "Mo", "Mo", "Mo", "Ir", "Ir", "Ir", "Ir", "Mo", "Mo", "Mo", "Mo", "Ir", "Ir"], "cartesian_positions_angstrom": [[-1.382, 4.317, -16.524], [-5.884, 1.159, -16.486], [-3.597, 5.942, -16.383], [-8.075, 2.795, -16.343], [-7.754, 5.381, -16.192], [-3.249, 2.228, -16.196], [-0.93, 0.77, -16.187], [-5.455, 3.917, -16.162], [-3.124, 4.192, -14.44], [-7.66, 1.0, -14.399], [-0.759, 2.743, -14.317], [-5.231, 5.907, -14.3], [-0.51, 5.289, -14.239], [-4.968, 2.159, -14.196], [-2.701, 0.623, -14.11], [-7.2, 3.808, -14.029], [-0.698, 0.843, -12.583], [-4.99, 4.069, -12.53], [-4.199, 0.75, -12.204], [-8.889, 3.971, -12.186], [-6.906, 1.681, -11.91], [-2.229, 1.818, -9.28], [-6.774, 1.562, -9.131], [-0.153, 0.254, -8.434], [-4.356, 0.29, -8.481], [-4.489, 4.698, -6.727], [-6.752, 3.275, -6.773], [-0.026, 4.671, -6.693], [-2.266, 3.15, -6.818], [-4.501, 6.213, -4.5], [-6.751, 1.58, -4.5], [0.0, 6.213, -4.5], [-2.25, 1.58, -4.5], [-4.501, 4.744, -2.25], [-6.751, 3.273, -2.25], [0.0, 4.744, -2.25], [-2.25, 3.273, -2.25], [-4.501, 6.213, 0.0], [-6.751, 1.58, 0.0], [0.0, 6.213, 0.0], [-2.25, 1.58, 0.0], [-4.501, 4.744, 2.25], [-6.751, 3.273, 2.25], [0.0, 4.744, 2.25], [-2.25, 3.273, 2.25], [-4.501, 6.213, 4.5], [-6.751, 1.58, 4.5], [0.0, 6.213, 4.5], [-2.25, 1.58, 4.5], [-4.426, 4.667, 6.684], [-6.74, 3.357, 6.735], [-0.057, 4.763, 6.718], [-2.177, 3.169, 6.734], [-3.032, 1.639, 9.012], [-0.69, 5.825, 9.126], [-3.687, 5.077, 9.205], [-6.66, 6.202, 9.252], [-0.157, 2.925, 9.677], [-5.959, 2.91, 9.89], [-3.743, 3.088, 11.231], [-1.449, 1.504, 11.334], [-8.21, -0.012, 11.406], [-5.923, 4.821, 11.502], [-1.188, 4.23, 11.621], [-5.663, 1.025, 11.644], [-7.778, 2.743, 11.675], [-3.328, 5.837, 11.779], [-5.55, 3.014, 13.423], [-1.054, 6.184, 13.412], [-3.277, 1.507, 13.445], [-7.754, 4.687, 13.461], [-7.382, 0.965, 13.676], [-2.923, 4.098, 13.664], [-0.637, 2.583, 13.695], [-5.122, 5.746, 13.818], [-2.878, 6.068, 15.543], [-7.392, 2.904, 15.539], [-5.075, 1.395, 15.609], [-0.594, 4.536, 15.588], [-0.25, 0.82, 15.84], [-4.733, 3.989, 15.841], [-2.444, 2.452, 15.863], [-6.954, 5.621, 15.884], [-4.71, 5.954, 17.661], [-0.214, 2.788, 17.649], [-6.926, 1.258, 17.713], [-2.426, 4.413, 17.702], [-2.055, 0.7, 17.937], [-6.56, 3.861, 17.937], [-4.269, 2.336, 17.992], [-8.778, 5.496, 17.981], [-6.526, 5.819, 19.774], [-2.032, 2.659, 19.773], [-8.718, 1.142, 19.797], [-4.212, 4.31, 19.81], [-3.88, 0.587, 20.037], [-8.378, 3.739, 20.017], [-6.091, 2.227, 20.104], [-1.601, 5.379, 20.095]]}, "structure_relaxed_in_r2scan": {"lattice_angstrom": [[0.0, 6.324, 0.0], [-9.002, 0.0, 0.0], [1.93, 1.361, 38.336]], "species": ["Ir", "Ir", "Mo", "Mo", "Mo", "Mo", "Ir", "Ir", "Ir", "Ir", "Mo", "Mo", "Mo", "Mo", "Ir", "Ir", "Se", "Se", "Se", "Se", "Cd", "Te", "Te", "Cd", "Cd", "Se", "Cd", "Se", "Cd", "Cd", "Te", "Cd", "Te", "Se", "Cd", "Se", "Cd", "Cd", "Te", "Cd", "Te", "Se", "Cd", "Se", "Cd", "Cd", "Te", "Cd", "Te", "Se", "Cd", "Se", "Cd", "Te", "Cd", "Cd", "Te", "Se", "Se", "Ir", "Mo", "Ir", "Mo", "Mo", "Mo", "Ir", "Ir", "Ir", "Ir", "Mo", "Mo", "Mo", "Mo", "Ir", "Ir", "Ir", "Ir", "Mo", "Mo", "Mo", "Mo", "Ir", "Ir", "Ir", "Ir", "Mo", "Mo", "Mo", "Mo", "Ir", "Ir", "Ir", "Ir", "Mo", "Mo", "Mo", "Mo", "Ir", "Ir"], "cartesian_positions_angstrom": [[-1.321, 4.329, -16.5], [-5.821, 1.167, -16.471], [-3.621, 5.901, -16.395], [-8.112, 2.762, -16.37], [-7.669, 5.383, -16.18], [-3.176, 2.231, -16.182], [-0.917, 0.733, -16.167], [-5.442, 3.883, -16.16], [-3.138, 4.172, -14.437], [-7.673, 0.99, -14.412], [-0.792, 2.724, -14.304], [-5.268, 5.889, -14.302], [-0.572, 5.265, -14.204], [-5.011, 2.128, -14.178], [-2.743, 0.611, -14.125], [-7.243, 3.793, -14.07], [-0.665, 0.814, -12.58], [-4.988, 4.033, -12.557], [-4.258, 0.691, -12.204], [-8.909, 3.934, -12.182], [-6.93, 1.752, -11.92], [-2.23, 1.793, -9.291], [-6.771, 1.532, -9.095], [-0.15, 0.246, -8.429], [-4.358, 0.253, -8.524], [-4.48, 4.693, -6.714], [-6.744, 3.264, -6.807], [-0.026, 4.663, -6.676], [-2.265, 3.137, -6.85], [-4.501, 6.213, -4.5], [-6.751, 1.58, -4.5], [0.0, 6.213, -4.5], [-2.25, 1.58, -4.5], [-4.501, 4.744, -2.25], [-6.751, 3.273, -2.25], [0.0, 4.744, -2.25], [-2.25, 3.273, -2.25], [-4.501, 6.213, 0.0], [-6.751, 1.58, 0.0], [0.0, 6.213, 0.0], [-2.25, 1.58, 0.0], [-4.501, 4.744, 2.25], [-6.751, 3.273, 2.25], [0.0, 4.744, 2.25], [-2.25, 3.273, 2.25], [-4.501, 6.213, 4.5], [-6.751, 1.58, 4.5], [0.0, 6.213, 4.5], [-2.25, 1.58, 4.5], [-4.418, 4.632, 6.63], [-6.738, 3.363, 6.816], [-0.035, 4.754, 6.674], [-2.142, 3.164, 6.778], [-3.02, 1.614, 8.982], [-0.735, 5.816, 9.132], [-3.679, 5.038, 9.212], [-6.691, 6.232, 9.266], [-0.159, 2.921, 9.715], [-5.923, 2.936, 9.872], [-3.703, 3.082, 11.297], [-1.424, 1.457, 11.329], [-8.193, -0.009, 11.426], [-5.838, 4.834, 11.475], [-1.122, 4.257, 11.643], [-5.625, 1.023, 11.625], [-7.729, 2.756, 11.683], [-3.274, 5.84, 11.781], [-5.532, 3.013, 13.43], [-1.036, 6.2, 13.444], [-3.29, 1.515, 13.443], [-7.79, 4.685, 13.462], [-7.34, 0.984, 13.682], [-2.873, 4.116, 13.688], [-0.643, 2.557, 13.666], [-5.147, 5.724, 13.794], [-2.85, 6.085, 15.558], [-7.367, 2.915, 15.543], [-5.074, 1.386, 15.58], [-0.6, 4.505, 15.552], [-0.271, 0.817, 15.867], [-4.767, 3.974, 15.857], [-2.472, 2.44, 15.838], [-6.982, 5.602, 15.861], [-4.713, 5.952, 17.638], [-0.208, 2.793, 17.635], [-7.0, 1.226, 17.679], [-2.488, 4.388, 17.67], [-2.037, 0.704, 17.927], [-6.539, 3.862, 17.929], [-4.314, 2.31, 17.974], [-8.828, 5.468, 17.959], [-6.545, 5.81, 19.763], [-2.047, 2.65, 19.769], [-8.748, 1.121, 19.75], [-4.251, 4.282, 19.758], [-3.96, 0.549, 20.028], [-8.445, 3.71, 20.02], [-6.173, 2.187, 20.059], [-1.676, 5.345, 20.05]]}}], "notes_on_the_results": {"notes": ["in cells 1 and 3 the two interfaces together are rich in the semiconductor's anions, as the search could choose among a face's endings and add atoms; a real contact with fewer to draw on could have another barrier", "at electron barriers under 0.14 eV the Fermi level is inside r²SCAN's own conduction band, whose electrons may hold the barrier up", "the search could add or remove atoms at the chemical potentials given, as if from a reservoir, and the interface energy includes what that gained; had the two crystals been their only source, with pure elements left over or the alloy's proportions shifted, the same cells would give 1.86 J/m², or less if those elements reacted in turn"]}, "run_times": ["structure search with the learned potential PET-MAD, 7 runs (99 to 240 atoms): 671 to 1,867 s each on 16 vCPUs (AMD EPYC).", "r²SCAN relaxation in our DFT code, 2 runs (170 to 220 atoms): 527 to 532 s each on 60 vCPUs (AMD EPYC, Intel Xeon).", "r²SCAN single point in our DFT code (170 atoms): 305 s on 60 vCPUs (AMD EPYC).", "r²SCAN single point in our DFT code (220 atoms): 341 s on 60 vCPUs (AMD EPYC).", "r²SCAN relaxation in our DFT code (99 atoms): 292 s on 16 vCPUs (AMD EPYC).", "r²SCAN single point in our DFT code (99 atoms): 190 s on 16 vCPUs (AMD EPYC)."]}